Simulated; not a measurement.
{"formula": "MgZnSe2", "space_group": "P-4m2", "property": "point defect", "of": {"defect": "Li on Mg's site"}, "method": {"name": "HSE06 supercell at one k-point, with the atoms relaxed from where r²SCAN+rVV10 left them after a search in PBEsol, and corrected for its size, with r²SCAN+rVV10's changes of energy in a larger supercell of 96 atoms", "program": "VASP 6.6.1, with our DFT code for the band gap and the permittivities, and pydefect 0.10.1 for the correction", "known_error": "Only two deep acceptors' levels were checked, which were 0.06 and 0.13 eV deeper than measured; it binds localised holes less deeply than our study in r²SCAN, by up to 2 eV in the widest gaps; those tests had no larger supercell and no relaxation in the hybrid."}, "notes": ["Charges from +3 to −1 were calculated, in a supercell of 48 atoms whose images lie 10.8 Å apart. There, at one mean-value k-point, away from Γ, VASP relaxed 18 defect structures with PBEsol, and then, with r²SCAN+rVV10, the best at each charge that the defect held. A relaxation stops, often at its first step in the second functional, once it is predicted to gain under 4 meV more in the first or 8 meV in the second, and that gain is counted. One that runs out of steps may have up to 50 meV left. The size correction (after Kumagai and Oba) uses a static permittivity of 7.8 to 8.1 by axis.", "This Li has no valence electron left to give once the defect's charge is −1, so at +1 the further holes are on the host's atoms, some of which may have formed a new bond. Only the nearest neighbours are listed, so longer bonds may be left out.", "The remaining notes are on the crystal's structure and ground state.", "The gap in r²SCAN+rVV10 is typically 20 to 30% too narrow, by our tests."], "caution": "Some of these results are doubtful; see the notes after them.", "structure": {"cell": {"a": 4.08, "c": 5.817}, "sites": [["Mg", "1a", 0, 0, 0], ["Zn", "1c", 0.5, 0.5, 0.5], ["Se", "2g", 0, 0.5, 0.2629]], "relaxed_in": "r²SCAN+rVV10", "starting_structure": "an ordered model of a disordered alloy, made by putting other elements into a structure from the Materials Project or the Crystallography Open Database and relaxing it with the learned potential PET-OMat"}, "values": {"host_band_gap_eV": 2.94, "stable_charges": null, "transition_levels": [{"charges": "+1/-1", "above_valence_band_eV": null, "below_conduction_band_eV": null}]}, "ground_state": {"method": "r²SCAN+rVV10", "program": "our DFT code", "energy_above_hull_meV_per_atom": 30, "magnetic_order": "none"}, "notes_on_the_results": {"notes": ["VASP then relaxed the perfect cell and five of the defect's structures in HSE06, on the same lattice but without dispersion forces. The perfect cell's atoms moved by up to 0.01 Å, which gained 0.00 eV, and the defect's structures were given the same moves beforehand. The valence-band top is the perfect cell's highest level, moved by r²SCAN's step from its k-point to the true top, and the gap of 2.9 eV is HSE06's by our DFT code.", "With r²SCAN+rVV10, VASP also relaxed the states that are stable or nearly so in a larger supercell, of 96 atoms whose images lie 14.2 Å apart, and corrected them likewise. That changed their energies by −0.06 eV at +1, +0.05 eV at 0 and −0.01 eV at −1. HSE06 wasn't run in that cell, and its energies at those charges are given the same changes.", "As the Fermi level rises through the gap, the defect's charge seems to go from +1 to −1. (+1/−1) isn't settled: at a charge of 0, the study in r²SCAN, with self-interaction taken out, traps its hole, and the hybrid binds it less than that study does, and by under 0.6 eV if at all, starting from a structure from that study. Whatever that state's energy, the charges +1 and −1 cross 0.48 eV above the valence-band top and 2.46 eV below the conduction-band bottom, so the acceptor level is at least that deep. The charge of +1 may not be stable at all, since the state at a charge of 0 may lie lower.", "Counting from the valence-band top, the study from r²SCAN+rVV10's energies, in the same gap, has (+1/0) unsettled at 0.03 eV; (0/−1) at 0.61 eV. That study's energy at a charge of 0 isn't plain r²SCAN's, whose self-interaction tends to spread a carrier. The trapped hole's energy is taken from its orbital, as calculated in the same structure without that carrier.", "At a charge of −1, it has 4 Se at 2.48 Å, where Mg had 4 Se at 2.54 Å. At a charge of +1, it has 4 Se at 2.36 to 2.49 Å, where Mg had 4 Se at 2.54 Å, and lies 0.4 Å off the site, and 2 Se atoms have moved 0.9 to 1.0 Å off their sites.", "The defect's own relaxation in HSE06 gained 0.01 eV at +1 and 0.00 eV at −1. With self-interaction taken out, the study in r²SCAN traps a hole 0.61 eV from the valence-band top, at a charge of 0. Methods can differ by half an eV or more on such a carrier, even on one structure.", "These further numbers aren't settled. A state at a charge of 0 isn't counted, since a carrier is bound less than in r²SCAN with its self-interaction taken out. A state at a charge of +2 isn't counted, since a carrier is held only weakly or loosely, and a distortion that wasn't calculated might trap it. If they are counted, then by HSE06's own states, at +2, +1, 0 and −1, the metastable (0/−1) lies 0.27 eV above the valence-band top, and the uncounted state at a charge of +2 misses being stable by 0.53 eV. The energy of so spread a hole depends on the cell. At its one k-point, the perfect crystal's highest filled level lies 0.24 eV below the valence-band top, and the hole gains up to 0.11 eV by exchange with itself.", "HSE06 often makes so wide a gap too narrow, by a few tenths of an eV or, in the widest, by over 2 eV, so levels may lie further from one edge or both than is given, and one just inside the true gap may be missed.", "The remaining notes are on the crystal's structure and ground state.", "Another structure of this formula, one from Alexandria in space group Pna2_1, lies 6 meV per atom below the crystal."]}, "run_times": {"this_property": ["Our DFT code, r²SCAN single point, 2 runs (4 atoms): 5 s (96 k-points) and 6 s (392 k-points) on 4 vCPUs (AMD EPYC).", "Our DFT code, r²SCAN single point with band energies, 3 runs (4 atoms): from 4 s (96 k-points, bands at 3 k-points) to 8 s (96 k-points, bands at 78 k-points) on 4 vCPUs (AMD EPYC), summing to 17 s.", "Our DFT code, HSE06 single point with band energies (4 atoms, 108 k-points, bands at 1 k-point): 15 s on 16 vCPUs (AMD EPYC).", "Our DFT code, r²SCAN DFPT Γ-point phonons, permittivity and Born charges with their ground state (4 atoms, 150 k-points, further k-points of its own for the field's response): 31 s on 4 vCPUs (AMD EPYC).", "pydefect, finite-size charge corrections, 30 runs: 2 to 4 s each on 4 vCPUs, summing to 65 s.", "Its runs, timed or not, include those on the perfect crystal, and the semilocal search for the defect's structures."]}}